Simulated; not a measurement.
{"formula": "LaY2ScSe4", "space_group": "P2/m", "property": "plasma frequency and Fermi velocity", "method": {"name": "r²SCAN", "program": "The DFT code and BoltzTraP2 26.3.1", "known_error": "In our tests on 28 metals, its plasma frequencies missed the measured ones by 13% in the median and were mostly too high, most of all in the magnets Fe and FeSn, at 1.7 and 2.6 times the measured."}, "notes": ["BoltzTraP2 interpolated the bands from 6168 irreducible k-points. The sums over the Fermi surface are at 300 K, without spin–orbit coupling. The plasma frequency is Drude's, unscreened. All electrons are taken to have one mean free path λ, which isn't calculated. Correlations that make electrons heavier are left out."], "structure": {"cell": {"a": 7.078, "b": 4.079, "c": 7.124, "beta": 109.23}, "sites": [["La", "1a", 0, 0, 0], ["Y", "1e", 0.5, 0.5, 0], ["Y", "1g", 0.5, 0, 0.5], ["Sc", "1f", 0, 0.5, 0.5], ["Se", "2m", 0.2462, 0, 0.7344], ["Se", "2n", 0.2575, 0.5, 0.2672]], "relaxed_in": "r²SCAN", "starting_structure": "a calculated one from the Alexandria database"}, "values": {"plasma_frequency_eV": 5.24, "rms_fermi_velocity_1e5_m_per_s": 6.57, "resistivity_times_mean_free_path_1e-16_ohm_m2": 12.6, "lowest_plasma_frequency_eV": 5.17, "highest_plasma_frequency_eV": 5.37, "resistivity_times_mean_free_path_along_best_axis_1e-16_ohm_m2": 12.0, "resistivity_times_mean_free_path_along_worst_axis_1e-16_ohm_m2": 13.1}, "ground_state": {"method": "r²SCAN", "program": "dft", "energy_above_hull_meV_per_atom": 52, "magnetic_order": "none"}, "notes_on_the_results": {"notes": ["The plasma frequency is 5.37 eV at 7° from the normal to the ab plane and 5.17 across that direction, with a root mean square of 5.24. On their own k-mesh, these sums have 0.59 states per eV and atom at the Fermi level.", "The resistivity times λ is 12.0 × 10⁻¹⁶ Ω m² at 8° from c, 12.8 at 8° from the normal to the bc plane and 13.1 along b, with a harmonic mean of 12.6."]}, "run_times": {"this_property": ["r²SCAN single point with band energies, 11 runs (8 atoms, 240 k-points): from 9 s (bands at 113 k-points) to 49 s (bands at 2,056 k-points) on 16 vCPUs (AMD EPYC), summing to 4.9 min.", "BoltzTraP2, band interpolation and Boltzmann transport, 4 runs (8 atoms): from 4 s (5 bands, 113 irreducible k-points) to 26 s (6 bands, 2,194 irreducible k-points) on 4 vCPUs (AMD EPYC), summing to 42 s.", "BoltzTraP2, band interpolation and Boltzmann transport (8 atoms, 6 bands, 6,168 irreducible k-points): 87 s on 32 vCPUs (Intel Xeon).", "Together these used 2.1 vCPU-hours."]}}